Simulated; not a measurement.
{"formula": "ErCuS2", "space_group": "Pnma", "property": "point defect", "of": {"defect": "N on S's site", "site_is_one_of": [["S", "4c", 0.2956, 0.25, 0.2595], ["S", "4c", 0.4603, 0.25, 0.744]]}, "method": {"name": "r²SCAN supercell at one k-point, searched from several starting structures in PBEsol, corrected for its size, and set against HSE06's band edges", "program": "VASP 6.6.1, with our DFT code for the band edges and the permittivity, and pydefect 0.10.1 for the correction", "known_error": "Twenty-four acceptors' levels were 0.26 eV from measured ones on average, and mostly too deep; formation energies were 0.5 eV off for Schottky and Frenkel pairs, nearly all in halides, and a like calculation of neutral oxygen vacancies was 0.8 eV off."}, "notes": ["Charges from +1 to −1 were calculated, in a supercell of 64 atoms whose images lie 10.0 Å apart. There, at one mean-value k-point, away from Γ, VASP relaxed eleven defect structures with PBEsol, and then, with r²SCAN, the best at each charge that the defect held. A relaxation stops, often at its first step in the second functional, once it is predicted to gain under 4 meV more in the first or 8 meV in the second, and that gain is counted. One that runs out of steps may have up to 50 meV left. The size correction (after Kumagai and Oba) uses a static permittivity of 13.3 to 16.1 by axis.", "Only the nearest neighbours are listed, so longer bonds may be left out.", "The remaining notes are on the crystal's structure and ground state.", "Er is calculated as trivalent, with its 4f electrons held in the core, so their moment and levels are left out. Its PAW file is pslibrary's, regenerated with an added f projector that was set by agreement with VASP.", "r²SCAN puts Cu's and Ag's filled d levels too high, so such a compound's gap is typically 0.6 to 1.1 eV too narrow, and can close."], "caution": "Some of these results are doubtful; see the notes after them.", "values": {"stable_charges": null, "transition_levels": null, "formation_energy_with_fermi_level_at_valence_band_top_eV": null, "formation_energy_with_fermi_level_in_mid_gap_eV": null}, "structure": {"cell": {"a": 13.278, "b": 3.911, "c": 6.214}, "sites": [["Er", "4c", 0.1341, 0.25, 0.0003], ["Cu", "4c", 0.4556, 0.25, 0.1215], ["S", "4c", 0.2956, 0.25, 0.2595], ["S", "4c", 0.4603, 0.25, 0.744]], "relaxed_in": "r²SCAN", "starting_structure": "a measured one from the Crystallography Open Database"}, "ground_state": {"method": "r²SCAN", "program": "our DFT code", "energy_above_hull_meV_per_atom": 0, "magnetic_order_without_4f_moments": "none"}, "notes_on_the_results": {"notes": ["The band edges are HSE06's, by our DFT code, 2.7 eV apart. Aligned by the mean electrostatic potential, HSE06's valence-band top lies 0.63 eV below r²SCAN's, and its conduction-band bottom 0.10 eV above r²SCAN's, whose gap is 1.93 eV with the supercell's settings. The 4f electrons of Er are held in the core, so any band edge, level or trapping that they would bring is left out. Unless it is said below, a deep level stays put while those edges move, so its depth changes by that edge's shift.", "The defect's levels aren't settled, since at a charge of 0 a run didn't finish or didn't settle.", "The study goes on without counting those runs of the defect, so none of the numbers below is settled. That leaves no calculated state at a charge of 0, though one there may be stable. It may lie far lower, so any formation energy below may be far too high, and any charge beyond those that were calculated is a guess. As the Fermi level rises through the gap, the defect's charge goes from 0 to −1. (0/−1) isn't settled: at a charge of 0, a state that holds its hole may be missing. It isn't known whether the defect can turn positive.", "At a charge of −1, it has 1 Cu at 2.03 Å and 3 Er at 2.19 Å, where S had 1 Cu at 2.29 Å and 3 Er at 2.63 to 2.68 Å, and one Er atom has moved 0.7 Å towards the defect's site.", "Formation energy, not settled: 1.65 eV with the Fermi level in mid-gap (2.92 eV or less at the valence-band top and 0.32 eV at the conduction-band bottom), under the conditions of growth that favour the defect most, with chemical potentials, counted from the elements at 0 K, of −1.03 eV for N and −0.84 eV for S, in equilibrium with elemental Cu, N₂ gas at 1000 K and 1 bar and solid Er₂S₃ (structure by analogy).", "At a charge of 0 at least one starting structure didn't settle, or rearranged the whole cell, and is left out. It didn't settle on every site, so a lower one may have been missed.", "These further numbers aren't settled. With a calculated band mass of 0.81 free-electron masses, a hydrogen-like model would bind the hole at a charge of 0 by roughly 0.053 eV."]}, "run_times": {"this_property": ["Our DFT code, r²SCAN single point (16 atoms, 30 k-points): 10 s on 4 vCPUs (AMD EPYC).", "Our DFT code, HSE06 single point with band energies (16 atoms, 30 k-points, bands at 4 k-points): 2.3 min on 16 vCPUs (AMD EPYC).", "Our DFT code, r²SCAN single point with band energies (16 atoms, 64 k-points, bands at 4 k-points): 19 s on 4 vCPUs (AMD EPYC).", "Our DFT code, r²SCAN DFPT Γ-point phonons, permittivity and Born charges with their ground state (16 atoms, 48 k-points, 384-point k-mesh for the field's response in a reduced basis): 8.5 min on 16 vCPUs (AMD EPYC).", "pydefect, finite-size charge corrections, 9 runs: 2 to 3 s each on 4 vCPUs (AMD EPYC), summing to 20 s.", "Its runs, timed or not, include those on the perfect crystal, and any on an element, but not those behind its hull of competing phases."]}}